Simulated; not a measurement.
{"formula": "LaCl3", "space_group": "P6_3/m", "property": "lattice thermal conductivity", "of": {"temperature_K": 600}, "method": {"name": "the phonons' Boltzmann equation with three-phonon, four-phonon and isotope scattering, and wave-like tunnelling between branches, on forces from r²SCAN+rVV10", "program": "The DFT code, phono3py 4.13 and FourPhonon 1.3, with our own scripts for the force constants", "known_error": "In our test of r²SCAN near 300 K on 7 crystals with such strongly damped phonons, it was typically a factor of 1.4 from the measured value, and mostly too low."}, "notes": ["The conductivity is a mean over directions, for the perfect lattice as it is at 0 K, whether or not that survives to this temperature.", "The force constants were fitted to the forces in 108 randomly displaced supercells, with Born charges found by perturbation theory with r²SCAN.", "The strongest bonds set the cubic forces' share, which says little of a loosely held atom.", "The carriers' medians are weighted by the heat that each mode carries, and that of the free path needn't be the product of the other two. These medians follow whichever modes still carry the heat, so more scattering can raise them.", "Branches are counted from the lowest at each wavevector.", "The phonons' mesh has 1,377 wavevectors, and a listed mode's share of the heat is that of all its equivalent wavevectors together. The modes nearest Γ also stand for the longer waves that the mesh misses, so their shares, and those of the lowest frequencies, depend on the mesh.", "Tunnelling between branches is in the conductivity, and is left out of the shares of the heat and of the medians.", "Wavevectors q are in the reciprocal axes of the conventional cell.", "The remaining notes are on the crystal's structure and ground state.", "The gap of a halide in r²SCAN+rVV10 is typically 25 to 35% too narrow, by our tests."], "caution": "Some of these results are doubtful; see the notes after them.", "structure": {"cell": {"a": 7.461, "c": 4.37}, "sites": [["La", "2c", "1/3", "2/3", 0.25], ["Cl", "6h", 0.3861, 0.0859, 0.25]], "relaxed_in": "r²SCAN+rVV10", "starting_structure": "a calculated one from the Materials Project"}, "values": {"conductivity_W_per_m_K": 1.4, "conductivity_by_axis_W_per_m_K": {"a": 1.2, "b": 1.2, "c": 1.9}, "isotopically_pure_conductivity_W_per_m_K": 1.4, "conductivity_in_100_nm_grains_W_per_m_K": 1.2, "conductivity_by_axis_within_one_100_nm_grain_W_per_m_K": {"a": 0.98, "b": 0.98, "c": 1.6}, "frequency_below_which_heat_is_carried_in_100_nm_grains_cm-1": {"50%": 54, "90%": 162}, "percent_of_heat_by_the_lowest_three_branches_in_100_nm_grains": 74, "lattice_thermal_diffusivity_mm2_per_s": 0.9, "isochoric_heat_capacity_MJ_per_m3_K": 1.55, "heat_carriers": {"median_free_path_nm": 8.8, "median_speed_km_per_s": 2.1, "median_lifetime_ps": 3.4, "percent_of_heat_capacity_that_carries_half_the_heat": 1.7}, "frequency_below_which_heat_is_carried_cm-1": {"50%": 47, "90%": 149}, "percent_of_heat_by_frequency_cm-1": {"0 to 20": 16, "20 to 40": 26, "40 to 60": 21, "60 to 80": 14, "80 to 100": 6, "100 to 120": 2, "120 to 140": 2, "140 to 160": 3, "160 to 180": 3, "180 to 200": 3, "over 200": 2}, "percent_of_heat_by_branch": {"1": 25, "2": 22, "3": 31, "4": 3, "5": 3, "6": 2, "7 to 24": 13}, "modes_that_carry_the_most_heat": [{"branch": 3, "at": "q = (1/9, 0, 0)", "equivalent_wavevectors": 6, "frequency_cm-1": 21, "speed_km_per_s": 3.6, "lifetime_ps": 26, "percent_of_heat": 5.0}, {"branch": 3, "at": "q = (1/9, 0, 1/17)", "equivalent_wavevectors": 12, "frequency_cm-1": 32, "speed_km_per_s": 4.3, "lifetime_ps": 8.9, "percent_of_heat": 3.8}, {"branch": 1, "at": "q = (1/9, 0, 1/17)", "equivalent_wavevectors": 12, "frequency_cm-1": 14, "speed_km_per_s": 2.0, "lifetime_ps": 31, "percent_of_heat": 3.0}, {"branch": 1, "at": "q = (1/9, 0, 0)", "equivalent_wavevectors": 6, "frequency_cm-1": 11, "speed_km_per_s": 1.9, "lifetime_ps": 53, "percent_of_heat": 2.7}, {"branch": 3, "at": "q = (0, 0, 1/17)", "equivalent_wavevectors": 2, "frequency_cm-1": 20, "speed_km_per_s": 4.4, "lifetime_ps": 36, "percent_of_heat": 2.7}, {"branch": 2, "at": "q = (1/9, 0, 1/17)", "equivalent_wavevectors": 12, "frequency_cm-1": 16, "speed_km_per_s": 2.3, "lifetime_ps": 21, "percent_of_heat": 2.6}, {"branch": 2, "at": "q = (1/9, 0, 0)", "equivalent_wavevectors": 6, "frequency_cm-1": 16, "speed_km_per_s": 2.7, "lifetime_ps": 25, "percent_of_heat": 2.5}, {"branch": 3, "at": "q = (1/9, 0, 2/17)", "equivalent_wavevectors": 12, "frequency_cm-1": 47, "speed_km_per_s": 4.2, "lifetime_ps": 5.3, "percent_of_heat": 1.7}], "heat_capacity_weighted_anharmonic_linewidth_percent_of_frequency": 4.7, "cubic_forces_at_classical_thermal_displacements_percent_of_harmonic": 25, "four_phonon_percent_of_heat_carrying_phonons_scattering": 9, "tunnelling_percent_of_conductivity": 17}, "ground_state": {"method": "r²SCAN+rVV10", "program": "dft", "energy_above_hull_meV_per_atom": 0, "magnetic_order": "none"}, "notes_on_the_results": {"notes": ["The conductivity would be 9% higher without four-phonon scattering, and unchanged in the relaxation-time approximation.", "Our own correction for the longest sound waves, which phono3py's mesh samples poorly, gives 8% of the conductivity.", "The grains' walls are taken to scatter every phonon. The conductivity in grains includes 0.24 W/(m K) of tunnelling, which was calculated again with the walls' scattering added to the modes' widths. The values by axis within one grain include tunnelling.", "Tunnelling isn't calculated again for the mean values without four-phonon scattering and with one isotope of each element, but is held at 0.24 W/(m K).", "By the fitted force constants, the lowest optical mode at Γ is 84 cm⁻¹, moving the atoms mostly along c, with 93% of its kinetic energy on La; and the lowest mode of the waves that double the cell, at M, is 33 cm⁻¹, moving the atoms mostly perpendicular to c, with 61% of its kinetic energy on La and 39% on Cl. Under 40 cm⁻¹ the fit can be off by tens of cm⁻¹, and can hide a weak instability. A mode can be low because its atoms are heavy, so these shares needn't show which atom is held most loosely.", "At 600 K its phonons are strongly damped. Heat then also shifts their frequencies, which is left out, and can change the value by a third or more.", "A separate calculation of its harmonic spectrum, by frozen waves, found no imaginary mode at its own wavevectors.", "The remaining notes are on the crystal's structure and ground state.", "Learned potentials relaxed some other structures of this formula and put them higher, and DFT didn't calculate them, so one may still be lower."]}, "run_times": {"this_property": ["Drawing of randomly displaced supercells: 1 s on 4 vCPUs (AMD EPYC).", "r²SCAN+rVV10 single point, 74 runs: from 9 s (24 atoms, 4 k-points) to 31 s (40 atoms, 4 k-points) on 4 vCPUs (AMD EPYC), summing to 23 min.", "r²SCAN+rVV10 single point, 38 runs: from 8 s to 25 s (both of those: 32 atoms, 2×2×2 k-mesh) on 16 vCPUs, summing to 7.3 min.", "r²SCAN DFPT permittivity and Born charges with their ground state (8 atoms, 54 k-points, further k-points of its own for the field's response): 23 s on 4 vCPUs (AMD EPYC).", "phono3py and FourPhonon, phonon Boltzmann transport with three-phonon scattering and randomly sampled four-phonon processes, after a fit of force constants to given forces (8 atoms, 1,377 three-phonon q-points): 4.7 min on 16 vCPUs (AMD EPYC).", "Together these used 4.7 vCPU-hours."]}}